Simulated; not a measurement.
{"material": "ZrO2 with Dy on 18.8% of the cation sites and compensating vacancies on 4.69% of the O sites, stress-free", "series": ["ZrO2 with 6 X on cation sites and 3 anion vacancies, in a cell of 32 formula units, stress-free: the element X changes", "Fluorite oxides with 6 Dy on cation sites and 3 anion vacancies, in a cell of 32 formula units, stress-free: the host changes", "ZrO2 with 2n Dy on cation sites and n anion vacancies, in a cell of 32 formula units, stress-free: the number n changes"], "method": "Plane-wave PAW DFT in our DFT code, with static nuclei, in a neutral periodic cell of 32 formula units, Zr26Dy6O61. Structures were searched with the learned potential PET-MAD, which also proposed the steps, and relaxed on r²SCAN+rVV10's forces at the k-point (¼, ¼, ¼). Values in r²SCAN, PBEsol and LDA are each relaxed again in that functional, on its own lattice, and HSE06's are single points on the r²SCAN+rVV10 structures. Energies, gaps and charges are taken on four k-points that include Γ, after a search for lower electronic states, which also tries spin in the main method, and in the others if the gap is narrow. A gap is between the last filled and the first empty level there, a defect's included. The smooth cutoff is centred at 570 eV, or 510 eV in HSE06. The cell's edges are free and its angles held. The polar phase's long axis is a, its polar and spacer layers alternate along b, and its polar axis is c. Space groups are those of the pure oxides. The starting state was tested for a plateau by relaxing its atoms further, towards 0.001 eV/Å, and then its cell if they moved, and any fall of over 0.5 meV per formula unit was kept. The reversed states and any minimum on a route weren't tested so. The cations are in one fixed quasi-random arrangement. The 4f shell of Dy is held in the core. Coordinations are Hoppe's effective ones, with their weighted bond lengths. The dopants' and vacancies' sites aren't searched again in the reversed state, so it can differ in energy. Uniform reversal is a climbing elastic band on which the rows of anions along c are held in step, as is the ions' net shift along a and b. The atoms are otherwise free. A barrier is its top over the starting state. That top wasn't tested for a second unstable direction, so a lower way may lie beside it. The polarisation is half the charge that a reversal moves along c, by Berry phases. Those phases, and the images' and the reversed state's energies, are at (¼, ¼, ¼). The steepest slope is the field along c at which the band's own path would run downhill throughout. Nothing is relaxed in a field, so it only estimates the intrinsic coercive field. Real films switch by nuclei and moving walls, at lower fields.", "known_errors": ["The checks against measurements give mean differences, for r²SCAN+rVV10 unless another method is named. Our marks were set beforehand. A value's is in brackets, and changes between compositions or stresses have to be within 50% of their size, with 80% going the right way.", "The polarisation by the tetragonal route, against spontaneous ones inferred from Y-doped HfO2 films: 12% off on 3 values (mark 20%). This met our marks.", "That polarisation, against √3 times the remanent one of (111) HfO2 films with Ce, Y or Zr: 2.1 times as large on 5 values (mark 20%); the changes are 46% off; 2 of 2 go the right way. This missed our marks. A remanent value counts only the part of a film that is polar and switches.", "The steepest slope of a uniform reversal's energy against its polarisation, on the route where it's least, against the coercive fields along c of (111) HfO2 films with Ce, Y or Zr: 7.7 times as large on 5 values (mark 50%). This missed our marks. Films switch by nuclei and moving walls.", "Barriers have no measured values. Other dopants weren't checked, nor the effects of vacancies or strain.", "VASP's r²SCAN+rVV10 differs by 4% on 22 barriers (of 74 meV per formula unit on average).", "In undoped crystals, on 24 barriers (of 106 meV per formula unit on average), the differences from the RPA are 5% for r²SCAN+rVV10, 7% for r²SCAN, 5% for PBEsol, 9% for LDA and 12% for HSE06.", "The free path is searched twice, the second time harder, and the lower sound one is kept. ", "Our DFT code warns that the Berry phases' mesh is coarse, but 2×2×4 k-points changed 15 polarisations by 0.3% at most.", "Another quasi-random arrangement of the dopants changed 48 uniform barriers by 11% on average, and 37 meV per formula unit at most."], "doubts": ["Some of these results are doubtful; see the notes after them."], "starting_state": {"r²SCAN+rVV10": {"a_b_c_A": [5.245, 5.134, 5.167], "volume_per_cation_site_A3": 34.78, "by_element": {"Dy": {"coordination": 6.5, "bond_A": 2.288, "bader_charge_e": 2.19}, "Zr": {"coordination": 6.5, "bond_A": 2.143, "bader_charge_e": 2.68}, "O": {"coordination": 3.4, "bond_A": 2.162, "bader_charge_e": -1.36}}, "mean_anion_shifts_from_fluorite_A": {"tetragonal_along_a": 0.274, "polar_along_c": 0.182, "antipolar_along_c": 0.173}}, "gap_eV": {"r²SCAN+rVV10": 3.9, "HSE06": 5.01}}, "uniform_reversal": {"by the tetragonal structure": {"motion": "The threefold oxygens go back through their fluorite sites, and the same layers end polar.", "no_band_to_a_reversed_state": "In r²SCAN+rVV10 the reversed state relaxed to a structure nearer to the cubic phase. It ended 0.30 Å rms from the pure cubic phase, with 2 atoms over 0.7 Å from its sites, and 19% of the way to the polar phase.", "barrier_to_the_tetragonal_phase_meV_per_formula_unit": null, "r²SCAN+rVV10": {"tetragonal_minimum": "a distorted one, in which only 62% of the Hf and Zr that could have eight bonds keep them", "anions'_mean_travel_against_the_cations_A": 0.182, "effective_charge_of_an_anion_over_that_travel_e": -2.07, "images": {"charge_switched_uC_per_cm2": [0.0, 1.4, 7.5, 14.8, 23.9, 29.5, 33.1], "energy_meV_per_formula_unit": [0.0, -3.4, -0.3, -5.9, -23.6, -40.1, -49.4], "largest_force_left_eV_per_A": 0.03}}, "top": {"r²SCAN+rVV10": {"a_b_c_A": [5.245, 5.134, 5.167], "volume_per_cation_site_A3": 34.78, "by_element": {"Dy": {"coordination": 6.5, "bond_A": 2.288, "bader_charge_e": 2.19}, "Zr": {"coordination": 6.5, "bond_A": 2.143, "bader_charge_e": 2.68}, "O": {"coordination": 3.4, "bond_A": 2.162, "bader_charge_e": -1.36}}, "mean_anion_shifts_from_fluorite_A": {"tetragonal_along_a": 0.274, "polar_along_c": 0.182, "antipolar_along_c": 0.173}}, "gap_eV": {"r²SCAN+rVV10": 3.9, "HSE06": 5.01}}}, "with the layers changing roles": {"motion": "The spacer layers turn polar as the polar ones turn into spacers. Halfway is the Pbcn structure, or the tetragonal one where the antipolar shift vanishes.", "no_band_to_a_reversed_state": "In r²SCAN+rVV10 the reversed state relaxed to a structure nearer to the tetragonal phase. It ended 0.31 Å rms from the pure tetragonal phase, with 3 atoms over 0.7 Å from its sites, and 21% of the way to the polar phase."}, "across the cation planes": {"motion": "The threefold oxygens go on through a plane of cations, by the Pbcm structure. That moves charge the opposite way to the other two routes.", "no_band_to_a_reversed_state": "In r²SCAN+rVV10 the reversed state relaxed to a structure nearer to the cubic phase. It ended 0.38 Å rms from the pure cubic phase, with 6 atoms over 0.7 Å from its sites, and 15% of the way to the polar phase."}}, "notes_on_the_results": {"doubts": ["The cell that is listed as the polar phase is strongly distorted, and lies 36% of the way to the tetragonal phase. The other energies count from it.", "Of two searches for the stress-free polar phase, before any neutral vacancy was added, the less distorted cell was kept, which lay 36% of the way to another phase or variant. The other, at 42%, was 10 meV per formula unit lower in r²SCAN+rVV10.", "In LDA, the polar phase relaxed to a structure nearer to the tetragonal phase. It ended 0.22 Å rms from the pure tetragonal phase, with 1 atom over 0.7 Å from its sites, and 13% of the way to the polar phase.", "The structure found as the top of the route by the tetragonal structure lies no higher than an end of its path in r²SCAN+rVV10 (0.0 meV per formula unit) and HSE06 (0.0 meV per formula unit), so no barrier is given."]}, "run_times": ["tighter r²SCAN+rVV10 relaxations of the phases in our DFT code, 10 runs (93 atoms): 47 to 247 s each on 8 vCPUs (AMD EPYC, Intel Xeon).", "one route's r²SCAN+rVV10 relaxations and elastic bands in our DFT code, with starts and steps from PET-MAD, 3 runs (93 atoms): 584 to 1,425 s each on 8 vCPUs (AMD EPYC).", "r²SCAN+rVV10 single points in our DFT code, with a search for lower electronic states and Bader charges (93 atoms): 563 s on 16 vCPUs (AMD EPYC).", "the phases, bands and saddle relaxed again in r²SCAN, in our DFT code, with steps from PET-MAD (93 atoms): 266 s on 8 vCPUs (AMD EPYC).", "tighter r²SCAN relaxations of the phases in our DFT code (93 atoms): 178 s on 8 vCPUs (AMD EPYC).", "r²SCAN single points in our DFT code, with a search for lower electronic states (93 atoms): 234 s on 16 vCPUs (AMD EPYC).", "the phases, bands and saddle relaxed again in PBEsol, in our DFT code, with steps from PET-MAD (93 atoms): 189 s on 8 vCPUs (AMD EPYC).", "tighter PBEsol relaxations of the phases in our DFT code (93 atoms): 152 s on 8 vCPUs (Intel Xeon).", "PBEsol single points in our DFT code, with a search for lower electronic states (93 atoms): 94 s on 16 vCPUs (AMD EPYC).", "the phases, bands and saddle relaxed again in LDA, in our DFT code, with steps from PET-MAD (93 atoms): 588 s on 8 vCPUs (AMD EPYC).", "tighter LDA relaxations of the phases in our DFT code (93 atoms): 67 s on 8 vCPUs (AMD EPYC).", "LDA single points in our DFT code, with a search for lower electronic states (93 atoms): 64 s on 16 vCPUs (AMD EPYC).", "HSE06 single points in our DFT code, with a search for lower electronic states (93 atoms): 52 s on one H200.", "r²SCAN+rVV10 single points in our DFT code, with a search for lower electronic states and Berry phases (93 atoms): 218 s on 16 vCPUs (AMD EPYC)."]}